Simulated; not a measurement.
{"formula": "MgHf6Rh5", "space_group": "Immm", "property": "electric field gradients and quadrupole couplings", "method": {"name": "r²SCAN", "program": "dft", "known_error": "In our tests on 74 crystals, 83 quadrupole couplings of various elements lay typically 10% from the measured ones, and within 25% four times in five, though small ones can be far off."}, "notes": ["The gradients are for atoms at rest. Vzz is the tensor's principal value of largest size. A coupling is the size of eQVzz/h, for the isotope's tabulated quadrupole moment Q (Stone, IAEA, INDC(NDS)-0833, 2021). A site's number counts its element's sites in the structure's order.", "Spin–orbit coupling is left out, which can move the gradients at and beside Hf. In our tests it moved some heavy elements' by next to nothing, and Bi's in Bi₂Se₃ by over half."], "caution": "Some of these results are doubtful; see the notes after them.", "structure": {"cell": {"a": 4.592, "b": 6.516, "c": 14.245}, "sites": [["Mg", "2a", 0, 0, 0], ["Hf", "4h", 0, 0.2377, 0.5], ["Hf", "8l", 0, 0.2509, 0.1711], ["Rh", "2d", 0.5, 0, 0.5], ["Rh", "4i", 0, 0, 0.33], ["Rh", "4j", 0.5, 0, 0.1431]], "relaxed_in": "r²SCAN", "starting_structure": "a calculated one from the Alexandria database"}, "values": {"sites": {"Mg": {"Vzz_1e21_V_per_m2": -0.68, "asymmetry": 0.63, "Vzz_axis": "along c", "isotope": "25Mg", "quadrupole_coupling_size_MHz": 3.29, "highest_NQR_line_MHz": 0.924}, "Hf1": {"Vzz_1e21_V_per_m2": -12.2, "asymmetry": 0.66, "isotope": "177Hf", "quadrupole_coupling_size_MHz": 992, "highest_NQR_line_MHz": 203}, "Hf2": {"Vzz_1e21_V_per_m2": 8.92, "asymmetry": 0.01, "isotope": "177Hf", "quadrupole_coupling_size_MHz": 726, "highest_NQR_line_MHz": 156}, "Rh1": {"Vzz_1e21_V_per_m2": -7.68, "asymmetry": 0.79}, "Rh2": {"Vzz_1e21_V_per_m2": 2.69, "asymmetry": 0.85}, "Rh3": {"Vzz_1e21_V_per_m2": -8.18, "asymmetry": 0.46}}}, "ground_state": {"method": "r²SCAN", "program": "dft", "energy_above_hull_meV_per_atom": 99, "magnetic_order": "none"}, "notes_on_the_results": {"notes": ["At Hf1, Hf2, Rh1, Rh2 and Rh3, a coarser mesh of k-points may change the gradient by up to a quarter, or by 0.04 × 10²¹ V/m² where it is small.", "Where the asymmetry is near 1, Vzz's sign and axis say little."]}, "run_times": {"this_property": ["r²SCAN single point with electric field gradients, 2 runs (12 atoms): 39 s (480 k-points) and 51 s (960 k-points) on 16 vCPUs (Intel Xeon)."]}}